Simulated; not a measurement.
{"material": "amorphous SiO₂/largely crystalline HfO₂ with an oxide layer of 75% Al and 25% B", "family": "dipole layers between amorphous silica and largely crystalline hafnia", "design": {"dopant": "Al", "codopant": "B", "share": 25}, "added_cations_1e14_per_cm2": {"Al": 5.44, "B": 1.81}, "method": "Learned potentials made this structure. NEP89 quenched the two films, and PET-MAD relaxed them, and then, with every mass set to 25 u, melted the middle of the stack at 5000 K, held it at 3200 K for 4.5 ps, cooled it to 1400 K in 9 ps and then to 100 K, and relaxed it. r²SCAN at 500 eV (PAW, Γ point, dipole correction) then relaxed it for up to 12 steps, towards 0.12 eV/Å. Atoms tagged 0 stayed where the potentials put them, and those tagged 2 moved as one body. The undoped stacks' and crystalline oxides' values were calculated beforehand in the DFT code, with the same PAW files. A threshold shift is the vacuum step of a blank, which is the same stack with a layer of HfO₂, less this stack's.", "check_against_measurements": "This method missed its check: for six elements, differences between mean shifts were 0.32 V off, where 0.25 was allowed and predicting no change gives 0.44. That supports a large change's direction, and not its size. The other quantities are unchecked. Measured with Al alone, in other stacks: +40 mV for each 10¹⁴/cm² (Suarez-Segovia et al., IEEE Electron Device Letters), and +0.12 V for 0.56 nm of its oxide (Zheng et al., IEEE Transactions on Electron Devices, 2022). No measured shift was compared for B.", "limits": "There is no silicon channel, gate metal or fixed charge, and the layer was put at the interface by hand. The potentials have no explicit long-range electrostatics. PET-MAD's energies favour large dipoles more than r²SCAN's do, so it probably exaggerates differences between layers. The slab's free faces can set its gap. The melt's height is fixed by an assumed volume for each oxide, which the added thickness mostly repeats.", "note": "This is one small glass. Its step scatters from glass to glass by 0.6 to 1.2 V, depending on the layer, so only the mean of many is a prediction. A state's shares are as the DFT code divides it among the atoms, and another division would give other shares.", "zero_of_the_shifts": "The blank only adds HfO₂ to HfO₂, which should shift nothing, yet its vacuum step lies 0.26 ± 0.05 V from that of the stack with no layer, for an unknown cause. So the zero of these shifts is unsure by about that much, and those from the blank were mostly more negative than the measured ones.", "threshold_shift_of_all_cells_V": {"mean": 0.13, "standard_error": 0.077, "cells": 128, "mean_from_the_stack_with_no_layer": 0.394}, "r2SCAN": {"vacuum_step_hafnia_less_silica_eV": -1.483, "slab_gap_eV": 4.287, "highest_filled_state_shares": {"O": 0.95, "Si": 0.0, "Hf": 0.04, "Al": 0.01, "B": 0.0}, "lowest_empty_state_shares": {"O": 0.39, "Si": 0.0, "Hf": 0.6, "Al": 0.01, "B": 0.0}, "threshold_shift_V": 0.532, "largest_force_left_eV_per_angstrom": 0.086, "dopants": {"Al": {"effective_coordination_number": 4.19, "oxygen_bond_angstrom": 1.8, "share_of_its_oxygens_on_Si": 0.09, "share_of_its_oxygens_on_Hf": 0.82}, "B": {"effective_coordination_number": 2.98, "oxygen_bond_angstrom": 1.369, "share_of_its_oxygens_on_Si": 0.5, "share_of_its_oxygens_on_Hf": 0.17}}, "Si_O_Si_bridges": 45, "oxygens_on_one_Si": 6, "O_O_bonds": 0}, "structure_from_the_learned_potentials": {"cell_angstrom": [10.5, 10.5, 28.0], "elements": "O O O O Si O O Si O O O Si O O Si O O Si O O O O O O O O O O Si O Si O Si O O Si O Si O O O O Si O Si O O Si O O Si Si Si O O Si O O O O O Si Si O Si Si O Si Si Si O O O O O O O O O O Hf Hf Hf Hf Hf O Hf O O Hf Hf O O O O O O O O Hf O O O Hf Hf O Hf O O Hf Hf O Hf O O Hf O O O O O O Hf O O Hf Hf Hf O O Hf Hf Hf O Hf O O O O O O O O O Al O Al O Al B Al O O O O B O O O O Al O Al O", "tags": "01000010101100001000110010110110011101110110101010101000111111100011011021212121222121112212122222112212122111122221211112211211211122221111122111111111111111111111", "positions_angstrom": [[1.927, 1.31, 7.418], [7.046, 2.16, 16.865], [3.949, 4.829, 5.647], [0.362, 1.265, 5.297], [1.901, 1.433, 5.785], [4.692, 8.739, 5.163], [7.52, 5.966, 12.035], [2.369, 4.428, 5.777], [1.378, 1.228, 12.257], [0.579, 6.617, 7.221], [10.208, 6.753, 11.585], [5.997, 5.392, 11.645], [9.398, 4.539, 6.998], [5.057, 4.369, 7.848], [8.849, 8.543, 5.843], [2.846, 0.21, 5.271], [0.871, 9.159, 11.738], [0.757, 1.27, 8.534], [10.086, 7.746, 5.121], [2.122, 8.178, 5.642], [9.664, 0.625, 11.09], [7.885, 10.01, 12.588], [7.41, 8.107, 5.21], [7.438, 3.297, 8.223], [5.261, 2.541, 9.711], [5.612, 6.641, 6.456], [4.67, 7.974, 9.364], [2.344, 7.262, 10.692], [5.364, 5.053, 6.417], [9.268, 4.334, 10.972], [4.414, 3.546, 13.739], [6.166, 9.104, 7.281], [8.04, 3.655, 6.746], [1.326, 3.792, 11.467], [0.404, 5.179, 9.325], [9.028, 8.069, 9.038], [9.86, 1.13, 7.73], [0.713, 0.188, 11.232], [4.816, 0.769, 11.691], [0.379, 2.639, 9.355], [2.357, 2.89, 5.223], [8.224, 9.198, 9.935], [8.866, 5.929, 11.057], [6.804, 4.389, 5.936], [1.621, 2.78, 12.712], [1.598, 4.3, 7.232], [4.002, 9.024, 11.678], [5.981, 8.136, 5.973], [7.183, 1.03, 10.578], [1.528, 5.65, 5.022], [5.593, 1.098, 10.321], [9.491, 1.085, 6.143], [6.043, 3.746, 8.981], [8.904, 10.156, 5.691], [3.611, 9.394, 7.469], [0.962, 7.053, 5.704], [5.537, 4.224, 12.707], [0.1, 8.179, 9.445], [8.482, 6.633, 9.615], [1.275, 0.264, 9.692], [6.283, 4.818, 10.158], [8.235, 10.404, 11.036], [3.938, 7.68, 10.799], [8.875, 8.168, 7.417], [4.966, 9.235, 8.36], [0.256, 5.11, 7.736], [4.79, 6.49, 11.534], [0.216, 3.909, 10.322], [3.306, 9.262, 5.869], [0.793, 7.778, 10.868], [5.201, 0.046, 9.198], [8.444, 2.309, 5.923], [2.618, 6.625, 22.916], [2.874, 0.199, 19.381], [2.614, 1.376, 22.919], [5.989, 6.793, 14.209], [6.116, 9.066, 22.974], [7.946, 5.593, 17.253], [4.363, 1.416, 20.964], [1.352, 9.964, 17.284], [9.616, 5.254, 21.444], [4.366, 2.669, 22.548], [0.867, 7.918, 22.546], [9.929, 6.816, 16.436], [7.865, 7.918, 22.546], [1.756, 2.708, 18.716], [1.016, 0.797, 18.774], [9.626, 7.554, 18.493], [7.865, 1.418, 20.964], [0.866, 2.668, 22.547], [10.443, 3.578, 18.081], [2.616, 9.066, 22.978], [8.022, 7.707, 15.923], [0.868, 4.14, 21.158], [0.862, 1.417, 20.962], [2.616, 3.817, 22.976], [9.615, 6.622, 22.916], [7.863, 6.668, 20.962], [3.453, 8.209, 18.152], [4.598, 9.896, 18.174], [6.114, 6.625, 22.916], [9.616, 3.814, 22.97], [1.257, 6.847, 17.443], [2.618, 0.004, 21.449], [10.041, 10.361, 16.142], [6.116, 1.376, 22.919], [6.116, 5.254, 21.445], [8.593, 3.122, 18.612], [9.46, 5.924, 14.62], [7.791, 6.893, 18.845], [4.215, 6.274, 18.679], [7.866, 9.391, 21.158], [6.116, 0.005, 21.449], [9.616, 9.062, 22.97], [6.116, 3.816, 22.973], [6.49, 4.022, 17.773], [4.364, 6.666, 20.959], [8.294, 10.224, 17.094], [6.507, 8.235, 18.23], [10.044, 5.208, 19.28], [4.177, 1.214, 17.474], [4.366, 4.139, 21.159], [4.366, 7.916, 22.546], [5.608, 9.856, 16.262], [6.255, 4.3, 15.752], [7.866, 2.669, 22.547], [7.75, 1.28, 18.671], [7.43, 5.796, 15.059], [4.366, 9.389, 21.16], [2.94, 7.949, 15.4], [4.251, 6.563, 15.093], [3.998, 2.415, 18.98], [9.618, 0.004, 21.447], [0.87, 9.39, 21.16], [2.616, 5.254, 21.446], [7.865, 4.141, 21.157], [6.173, 5.574, 19.308], [10.434, 1.634, 17.143], [4.974, 6.388, 16.865], [9.602, 0.353, 19.353], [2.435, 5.65, 19.372], [9.616, 1.372, 22.919], [0.865, 6.665, 20.962], [4.37, 4.19, 18.106], [0.781, 6.508, 19.126], [7.151, 0.878, 14.415], [9.991, 4.188, 14.725], [5.211, 2.318, 14.571], [1.994, 8.339, 16.795], [8.185, 0.207, 13.749], [6.984, 2.68, 15.171], [6.047, 2.608, 19.166], [3.211, 2.81, 12.973], [4.528, 10.079, 13.706], [8.323, 3.657, 14.559], [4.447, 10.12, 12.371], [0.691, 3.251, 13.927], [9.418, 0.242, 14.306], [0.205, 8.475, 15.754], [3.721, 4.734, 14.576], [7.098, 8.971, 16.706], [0.012, 4.583, 16.418], [5.424, 0.486, 14.833], [6.123, 0.046, 19.301]]}, "structure_after_r2SCAN": {"cell_angstrom": [10.5, 10.5, 28.0], "elements": "O O O O Si O O Si O O O Si O O Si O O Si O O O O O O O O O O Si O Si O Si O O Si O Si O O O O Si O Si O O Si O O Si Si Si O O Si O O O O O Si Si O Si Si O Si Si Si O O O O O O O O O O Hf Hf Hf Hf Hf O Hf O O Hf Hf O O O O O O O O Hf O O O Hf Hf O Hf O O Hf Hf O Hf O O Hf O O O O O O Hf O O Hf Hf Hf O O Hf Hf Hf O Hf O O O O O O O O O Al O Al O Al B Al O O O O B O O O O Al O Al O", "tags": "01000010101100001000110010110110011101110110101010101000111111100011011021212121222121112212122222112212122111122221211112211211211122221111122111111111111111111111", "positions_angstrom": [[1.927, 1.31, 7.418], [7.389, 2.297, 16.634], [3.949, 4.829, 5.647], [0.362, 1.265, 5.297], [1.901, 1.433, 5.785], [4.692, 8.739, 5.163], [7.642, 5.988, 11.988], [2.369, 4.428, 5.777], [1.521, 1.258, 12.166], [0.579, 6.617, 7.221], [10.304, 6.78, 11.565], [6.109, 5.449, 11.591], [9.398, 4.539, 6.998], [5.057, 4.369, 7.848], [8.849, 8.543, 5.843], [2.846, 0.21, 5.271], [0.926, 9.194, 11.73], [0.757, 1.27, 8.534], [10.086, 7.746, 5.121], [2.122, 8.178, 5.642], [9.73, 0.661, 11.058], [7.984, 10.004, 12.524], [7.41, 8.107, 5.21], [7.438, 3.297, 8.223], [5.306, 2.578, 9.742], [5.612, 6.641, 6.456], [4.715, 8.003, 9.394], [2.42, 7.297, 10.714], [5.364, 5.053, 6.417], [9.403, 4.341, 11.02], [4.568, 3.616, 13.656], [6.166, 9.104, 7.281], [8.04, 3.655, 6.746], [1.517, 3.814, 11.359], [0.454, 5.191, 9.316], [9.109, 8.063, 9.021], [9.86, 1.13, 7.73], [0.777, 0.214, 11.203], [4.891, 0.772, 11.645], [0.395, 2.639, 9.347], [2.357, 2.89, 5.223], [8.307, 9.186, 9.91], [8.992, 5.935, 11.029], [6.804, 4.389, 5.936], [1.812, 2.804, 12.605], [1.598, 4.3, 7.232], [4.079, 9.028, 11.754], [5.981, 8.136, 5.973], [7.244, 1.013, 10.496], [1.528, 5.65, 5.022], [5.65, 1.107, 10.277], [9.491, 1.085, 6.143], [6.06, 3.772, 8.976], [8.904, 10.156, 5.691], [3.611, 9.394, 7.469], [0.962, 7.053, 5.704], [5.699, 4.25, 12.618], [0.183, 8.189, 9.42], [8.592, 6.612, 9.584], [1.313, 0.257, 9.66], [6.352, 4.891, 10.095], [8.311, 10.415, 10.976], [4.005, 7.717, 10.835], [8.875, 8.168, 7.417], [4.966, 9.235, 8.36], [0.256, 5.11, 7.736], [4.873, 6.518, 11.538], [0.318, 3.915, 10.305], [3.306, 9.262, 5.869], [0.873, 7.817, 10.855], [5.204, 0.085, 9.143], [8.444, 2.309, 5.923], [2.998, 6.78, 22.663], [3.24, 0.347, 19.131], [2.994, 1.53, 22.666], [6.238, 6.941, 13.992], [6.496, 9.22, 22.722], [8.287, 5.734, 17.02], [4.743, 1.57, 20.712], [1.687, 10.1, 17.038], [9.997, 5.409, 21.192], [4.746, 2.823, 22.296], [1.248, 8.072, 22.293], [10.234, 6.941, 16.185], [8.245, 8.073, 22.293], [2.118, 2.844, 18.443], [1.376, 0.941, 18.513], [9.971, 7.685, 18.268], [8.246, 1.573, 20.711], [1.247, 2.822, 22.294], [10.794, 3.717, 17.827], [2.997, 9.22, 22.725], [8.301, 7.834, 15.718], [1.248, 4.294, 20.905], [1.242, 1.571, 20.71], [2.997, 3.971, 22.723], [9.995, 6.777, 22.664], [8.244, 6.822, 20.709], [3.764, 8.344, 17.92], [4.928, 10.018, 17.987], [6.495, 6.779, 22.664], [9.997, 3.968, 22.717], [1.575, 6.97, 17.18], [2.999, 0.159, 21.197], [10.337, 10.503, 15.909], [6.496, 1.53, 22.666], [6.496, 5.409, 21.193], [8.948, 3.268, 18.363], [9.728, 6.047, 14.381], [8.138, 7.04, 18.604], [4.588, 6.414, 18.42], [8.246, 9.545, 20.906], [6.496, 0.159, 21.196], [9.997, 9.217, 22.717], [6.497, 3.971, 22.72], [6.874, 4.153, 17.548], [4.744, 6.82, 20.707], [8.615, 10.33, 16.891], [6.802, 8.348, 18.034], [10.423, 5.339, 19.036], [4.556, 1.345, 17.228], [4.746, 4.293, 20.906], [4.746, 8.071, 22.294], [5.917, 9.956, 16.098], [6.537, 4.451, 15.55], [8.247, 2.823, 22.294], [8.111, 1.417, 18.425], [7.691, 5.946, 14.826], [4.746, 9.543, 20.907], [3.202, 8.074, 15.145], [4.493, 6.687, 14.839], [4.371, 2.568, 18.72], [9.998, 0.158, 21.194], [1.25, 9.545, 20.907], [2.997, 5.408, 21.193], [8.246, 4.295, 20.905], [6.546, 5.712, 19.067], [10.751, 1.77, 16.905], [5.268, 6.554, 16.59], [9.971, 0.499, 19.106], [2.804, 5.807, 19.116], [9.997, 1.526, 22.666], [1.245, 6.82, 20.709], [4.748, 4.335, 17.872], [1.146, 6.645, 18.87], [7.312, 1.025, 14.224], [10.218, 4.308, 14.522], [5.396, 2.447, 14.504], [2.305, 8.474, 16.558], [8.328, 0.296, 13.61], [7.225, 2.821, 14.949], [6.416, 2.747, 18.941], [3.392, 2.836, 12.891], [4.624, 10.215, 13.716], [8.562, 3.788, 14.328], [4.526, 10.166, 12.386], [0.893, 3.284, 13.816], [9.579, 0.366, 14.12], [0.48, 8.626, 15.528], [3.89, 4.84, 14.442], [7.4, 9.092, 16.513], [0.306, 4.732, 16.178], [5.601, 0.639, 14.759], [6.491, 0.188, 19.059]]}, "run_times": ["melt and quench of 2 cells with the learned potential PET-MAD, 64 runs (164 atoms): 2,180 to 7,327 s each on 4 vCPUs (AMD EPYC, Intel Xeon).", "r²SCAN relaxation, 128 runs (164 atoms): 112 to 1,046 s each on 16 vCPUs (AMD EPYC, Intel Xeon).", "HSE06 single point, 4 runs (164 atoms): 366 to 703 s each on 16 vCPUs (AMD EPYC)."]}